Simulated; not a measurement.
{"formula": "Pd5Ag2Zn", "space_group": "I4/mmm", "property": "Bader charges", "method": {"name": "r²SCAN, with Bader's analysis of the density", "program": "our DFT code", "known_error": "In our tests on over 100 crystals, our DFT code's and VASP's mean charges of an element differed by 0.01 e in the median, and by about 0.3 e at most, in perchlorates, where our DFT code's match a calculation with all the electrons."}, "notes": ["Sites are numbered by element in the order of the structure's list, and are given only where an element's atoms differ by 0.05 e or more.", "A Bader charge is not an oxidation state: in a salt it's usually smaller, and in an alloy it also counts how the atoms share the space.", "Our own script averages the atoms' charges, and gives any maximum of the density on a bond between two like atoms of a non-metal or metalloid to those atoms.", "Electrons between the atoms, as in an electride, count as an atom's unless the density has a maximum there."], "structure": {"cell": {"a": 5.633, "c": 7.692}, "sites": [["Pd", "2a", 0, 0, 0], ["Pd", "8f", 0.25, 0.25, 0.25], ["Ag", "4c", 0, 0.5, 0], ["Zn", "2b", 0, 0, 0.5]], "relaxed_in": "r²SCAN", "starting_structure": "a calculated one from the Alexandria database"}, "values": {"mean_charges_e": {"Pd": -0.15, "Ag": 0.1, "Zn": 0.54}, "charges_of_unlike_sites_e": {"Pd1": -0.08, "Pd2": -0.17}, "mean_basin_volumes_Å3": {"Pd": 16.0, "Ag": 15.1, "Zn": 12.0}}, "ground_state": {"method": "r²SCAN", "program": "our DFT code", "energy_above_hull_meV_per_atom": 53, "magnetic_order": "none"}, "run_times": {"this_property": ["Our DFT code, r²SCAN single point with Bader charges (8 atoms, 9×9×9 k-mesh): 40 s on 4 vCPUs (Intel Xeon)."]}}